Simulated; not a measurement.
{"molecule": "IrI4", "what": "How iridium tetraiodide ionises, takes up an electron and breaks into ions, in the gas", "formula": "I4Ir", "about": "Each species is calculated as one molecule in vacuum, in its lowest form found. Molecules are chosen to fill series, and some have never been made.", "series": ["The ions of MI4, in the gas", "The ions of IrX4, in the gas", "The ions of IrIₙ, in the gas", "Ions by the loss of I from MI4, in the gas", "Ions by the loss of X from IrX4, in the gas", "Ions by the loss of I from IrIₙ, in the gas"], "method": {"program": "PySCF 2.15.1, with density fitting. Our own code converges most of its orbitals, by direct minimisation, moves the atoms, and does some of its sums in a faster order.", "structures": "Relaxed in ωB97X-D3(BJ) and def2-TZVP (def2-SVP on C and H past 12 atoms), with core potentials beyond Kr, and with diffuse s and p functions for an anion. Differences of its forces gave the harmonic vibrations. Hirshfeld's charges and spins rest on spherical, spin-restricted Hartree–Fock atoms in their ground configurations, with fractional fillings.", "search": "A neutral's shapes, conformers and spins were searched with the learned potential OrbMol-v2, and then with DFT. Each ion was relaxed in its likely spins, first in def2-SVP, from the neutral's structure, from forms that the potential proposed and, with up to 8 atoms, from stretched and bent ones. It's the lowest form that any start reached, even if its bonds changed. Other isomers weren't searched for, and may lie lower.", "energies": "Differences of single points on those structures, with all electrons and scalar relativity (X2C), in x2c-TZVPPall with diffuse s, p and d functions (on H, x2c-TZVPall with a diffuse s). Each electronic state is the lowest found in ωB97X-D3(BJ), and the other methods start from it. Open shells are unrestricted, and so is a singlet where that was found to lower it. The main method is ωB97M-V, whose VV10 term is added after convergence, and B2GP-PLYP is a double hybrid. Each species has the spin that is lowest in ωB97M-V, unless all three other functionals put another lower. PBE0, and r²SCAN more so, tend to spread a hole or an extra electron too widely, which makes such ions too stable. An anion counts only if it holds its electron, in ωB97M-V and at its own structure, since the energy of one that doesn't depends on the basis.", "CCSD(T)": "On BHandHLYP's determinant of the same state, in x2c-QZVPPall with diffuse s to f functions (on H, x2c-TZVPPall with diffuse s and p). The empty orbitals are cut to the natural ones with fillings over about 10⁻⁴, and MP2 adds the rest. The valence is correlated, with the outer core of groups 1 to 12 and the filled d shell of groups 13 and 14. It isn't extrapolated to a complete basis.", "shared_terms": "Every method's value includes the same spin–orbit shift, from two-component X2C with Boettger's screening, in a split-valence basis, with 30% exact and 70% non-collinear Slater exchange, whose spin part is scaled where a transition metal's spin would otherwise change. In tests that scaling itself lowered a state by up to 0.14 eV (2% of an ionisation energy), and which states had it isn't recorded. The shift can also miss much of a degenerate level's lowering, which matters most in small radicals of heavy metals. Adiabatic values and thresholds are for 0 K, with the same unscaled zero-point energies. Vertical ones have none. An affinity is positive where the anion lies below the neutral.", "neutrals_whose_search_was_refined_in_PBE0-D3(BJ)_in_dft": ["IrI4", "IrI3"]}, "checks_against_measurements": ["On 24 measured vertical ionisation energies of transition metals' compounds (d⁰ and d¹⁰ halides and oxides, metallocenes and two carbonyls), ωB97M-V is off by a mean of 0.22 eV (2.3%), which passes the limit of 5% that was set beforehand, as do its trends. It had no case like this one, so this counts as unchecked.", "On 23 measured adiabatic ionisation energies of transition metals' compounds (small oxides, carbonyls, Cp compounds and three monofluorides), ωB97M-V is off by a mean of 0.22 eV (2.9%), which passes the limit of 5% that was set beforehand, as do its trends. It had no case like this one, so this counts as unchecked.", "On 36 measured adiabatic electron affinities of transition metals' compounds (mostly oxides and carbonyls, with only two halides), ωB97M-V is off by a mean of 0.20 eV (9.8%), which passes the limit of 12% that was set beforehand, as do its trends. It had no case like this one, so this counts as unchecked.", "On 14 measured vertical detachment energies (two thirds of them of metal halides' closed-shell anions), ωB97M-V is off by a mean of 0.13 eV (2.7%), but that is too few to judge. It gave no value for 1 more. Its mean signed error is -2.0%, and its largest is 0.22 eV. Its differences between related molecules are 17% off, and 5 of the 5 that are clearly not zero have the right sign. The other methods' mean errors are PBE0-D3(BJ) 11.1% on 14, r²SCAN-D4 15.0% on 14, B2GP-PLYP-D3(BJ) 5.4% on 14, CCSD(T) 1.2% on 14.", "On 16 measured thresholds of dissociative ionisation (of halomethanes, three hydrides and three carbonyls), ωB97M-V is off by a mean of 0.25 eV (2.1%), which passes the limit of 3% that was set beforehand, as do its trends. It had no case like this one, so this counts as unchecked.", "Vertical affinities and the other thresholds have no check of their own."], "check_of_the_search": "120 of these molecules, of up to 25 atoms, were drawn at random and calculated again from other starts, with twice the search. Of 63 main-group ones, 59 kept their ionisation energies and adiabatic affinity within 0.05 eV (about 0.5% of an ionisation energy), and in 1 a value changed by over 0.2 eV or only one search found the ion. Of 57 with a transition metal, 54 kept their ionisation energies and adiabatic affinity within 0.05 eV (about 0.5% of an ionisation energy), and in none a value changed by over 0.2 eV or only one search found the ion.", "check_in_a_second_code": "Psi4 1.11 repeated ωB97M-V's single points for 56 small molecules drawn at random, from its own first guess and with no search for the electronic state. Of 99 adiabatic ionisation energies and affinities, 88 agree within 0.02 eV (about 0.2% of an ionisation energy, or 1% of an affinity), and 9 differ by over 0.1 eV. In 8 of those Psi4's total energies are the higher, as they would be if it stopped in a higher state. The median difference is 0.3 meV. ", "doubts": ["ωB97X-D3(BJ)'s bonds from iodine to heavy atoms are often 1 to 2% shorter than PBE0-D3(BJ)'s, and probably too short and stiff. We estimate that this lowers every method's vertical affinity and detachment energy by about 0.05 eV for each iodine, and by up to 0.3 eV (10 to 17%) in SnI4.", "Some of these results are doubtful; see the notes after them."], "ionisation": {"vertical_ionisation_energy": {"eV": {"ωB97M-V": 8.45, "PBE0-D3(BJ)": 8.11, "r²SCAN-D4": 7.9, "B2GP-PLYP-D3(BJ)": 7.85, "CCSD(T)": 8.12}, "agreement": "They agree on its sign, and span 0.60 eV (7% of ωB97M-V's).", "of_which_eV": {"spin–orbit": -0.16}}, "adiabatic_ionisation_energy": {"eV": {"ωB97M-V": 8.32, "PBE0-D3(BJ)": 7.99, "r²SCAN-D4": 7.79, "B2GP-PLYP-D3(BJ)": 7.78, "CCSD(T)": 8.0}, "agreement": "They agree on its sign, and span 0.54 eV (6% of ωB97M-V's).", "of_which_eV": {"zero-point": 0.0, "spin–orbit": 0.05}}, "the_ion's_relaxation_from_the_neutral's_structure_in_ωB97M-V_eV": -0.35, "the_orbital_that_is_emptied_in_ωB97M-V": {"percent_on": {"I 5p": 60, "Ir 5d": 38}, "rms_radius_Å": 2.4, "note": "One of the two states is a broken-symmetry singlet, which can make this orbital too local.", "without_that_electron_it_is_a": "singlet"}}, "attachment": {"vertical_electron_affinity": {"eV": {"ωB97M-V": 3.54, "PBE0-D3(BJ)": 3.23, "r²SCAN-D4": 3.02, "B2GP-PLYP-D3(BJ)": 3.17, "CCSD(T)": 3.37}, "agreement": "They agree on its sign, and span 0.52 eV (15% of ωB97M-V's).", "of_which_eV": {"spin–orbit": -0.12}}, "adiabatic_electron_affinity": {"eV": {"ωB97M-V": 4.15, "PBE0-D3(BJ)": 3.84, "r²SCAN-D4": 3.69, "B2GP-PLYP-D3(BJ)": 3.54, "CCSD(T)": 3.89}, "agreement": "They agree on its sign, and span 0.61 eV (15% of ωB97M-V's).", "of_which_eV": {"zero-point": 0.0, "spin–orbit": 0.01}}, "anion's_vertical_detachment_energy": {"eV": {"ωB97M-V": 4.45, "PBE0-D3(BJ)": 3.99, "r²SCAN-D4": 3.75, "B2GP-PLYP-D3(BJ)": 3.9, "CCSD(T)": 4.13}, "agreement": "They agree on its sign, and span 0.70 eV (16% of ωB97M-V's).", "of_which_eV": {"spin–orbit": -0.19}}, "the_ion's_relaxation_from_the_neutral's_structure_in_ωB97M-V_eV": -0.48, "the_extra_electron's_orbital_in_the_relaxed_anion_in_ωB97M-V": {"percent_on": {"Ir 5d": 60, "I 5p": 39}, "rms_radius_Å": 2.1, "without_that_electron_it_is_a": "quartet"}}, "breaking": {"a_threshold_is": "The least energy that an electron has to bring, for two parts at rest in their lowest forms. An ion can appear later than that, since no barrier or rate of breaking is calculated, and attachment happens only at the molecule's resonances, which aren't calculated either. A negative threshold means that the step gives out energy. To break a bond into neutrals or an ion pair, an electron usually has to excite the molecule first, which can take several eV more than the energy given. Only the breaks that are listed were calculated, and another, such as one within a ligand or the loss of H2 or HX, may need less.", "breaks": [{"parts": [{"species": "IrI3", "name": "iridium triiodide", "spins": {"IrI3": "singlet", "IrI3⁺": "quartet", "IrI3⁻": "doublet"}, "in_ωB97M-V_eV": {"adiabatic ionisation energy": 8.38, "adiabatic electron affinity": 3.81}}, {"species": "I", "name": "iodine atom", "spins": {"I": "doublet", "I⁺": "triplet", "I⁻": "singlet"}, "in_ωB97M-V_eV": {"adiabatic ionisation energy": 10.32, "adiabatic electron affinity": 2.92}}], "thresholds": [{"bond dissociation energy at 0 K": "IrI4 → IrI3 + I", "eV": {"ωB97M-V": 1.69, "PBE0-D3(BJ)": 2.07, "r²SCAN-D4": 2.2, "B2GP-PLYP-D3(BJ)": 2.13, "CCSD(T)": 1.8}, "agreement": "They agree on its sign, and span 0.51 eV (30% of ωB97M-V's).", "of_which_eV": {"zero-point": -0.02, "spin–orbit": -0.16}}, {"dissociative ionisation": "e⁻ + IrI4 → IrI3⁺ + I + 2 e⁻", "eV": {"ωB97M-V": 10.07, "PBE0-D3(BJ)": 10.03, "r²SCAN-D4": 9.89, "B2GP-PLYP-D3(BJ)": 10.07, "CCSD(T)": 9.9}, "agreement": "They agree on its sign, and span 0.18 eV (2% of ωB97M-V's).", "of_which_eV": {"zero-point": -0.01, "spin–orbit": -0.33}, "dissociation_energy_of_IrI4⁺_into_these_in_ωB97M-V_eV": 1.75}, {"dissociative ionisation": "e⁻ + IrI4 → IrI3 + I⁺ + 2 e⁻", "eV": {"ωB97M-V": 12.01, "PBE0-D3(BJ)": 12.43, "r²SCAN-D4": 12.59, "B2GP-PLYP-D3(BJ)": 12.39, "CCSD(T)": 12.05}, "agreement": "They agree on its sign, and span 0.58 eV (5% of ωB97M-V's).", "of_which_eV": {"zero-point": -0.02, "spin–orbit": -0.37}, "dissociation_energy_of_IrI4⁺_into_these_in_ωB97M-V_eV": 3.69}, {"dissociative attachment": "e⁻ + IrI4 → IrI3⁻ + I", "eV": {"ωB97M-V": -2.12, "PBE0-D3(BJ)": -1.5, "r²SCAN-D4": -1.26, "B2GP-PLYP-D3(BJ)": -1.22, "CCSD(T)": -1.81}, "agreement": "They agree on its sign, and span 0.90 eV (42% of ωB97M-V's).", "of_which_eV": {"zero-point": -0.02, "spin–orbit": -0.29}, "dissociation_energy_of_IrI4⁻_into_these_in_ωB97M-V_eV": 2.03}, {"dissociative attachment": "e⁻ + IrI4 → IrI3 + I⁻", "eV": {"ωB97M-V": -1.24, "PBE0-D3(BJ)": -0.9, "r²SCAN-D4": -0.8, "B2GP-PLYP-D3(BJ)": -0.79, "CCSD(T)": -1.14}, "agreement": "They agree on its sign, and span 0.45 eV (36% of ωB97M-V's).", "of_which_eV": {"zero-point": -0.02, "spin–orbit": 0.14}, "dissociation_energy_of_IrI4⁻_into_these_in_ωB97M-V_eV": 2.91}, {"ion pair": "e⁻ + IrI4 → IrI3⁺ + I⁻ + e⁻", "eV": {"ωB97M-V": 7.14, "PBE0-D3(BJ)": 7.06, "r²SCAN-D4": 6.89, "B2GP-PLYP-D3(BJ)": 7.16, "CCSD(T)": 6.96}, "agreement": "They agree on its sign, and span 0.27 eV (4% of ωB97M-V's).", "of_which_eV": {"zero-point": -0.01, "spin–orbit": -0.03}}]}], "notes": ["In ωB97M-V the lowest dissociative ionisation here is e⁻ + IrI4 → IrI3⁺ + I + 2 e⁻, at 10.07 eV. It's the lowest in the other methods too.", "In ωB97M-V the lowest dissociative attachment here is e⁻ + IrI4 → IrI3⁻ + I, at -2.12 eV. It's the lowest in the other methods too."]}, "structures": [{"species": "IrI4", "spin": "doublet", "⟨S²⟩_in_ωB97M-V": 0.76, "spins_relaxed": ["doublet", "quartet"], "in_ωB97X-D3(BJ)": {"parts": [{"part": "Ir", "count": 1, "Hirshfeld_charge_e": 0.1, "Hirshfeld_spin": 0.54}, {"part": "I", "count": 2, "distances_Å": {"Ir–I": 2.478}, "Hirshfeld_charge_e": 0.01, "Hirshfeld_spin": 0.07}, {"part": "I", "count": 2, "distances_Å": {"Ir–I": 2.508}, "Hirshfeld_charge_e": -0.06, "Hirshfeld_spin": 0.16}], "angles_degrees": {"I–Ir–I": [100, 102, 143]}, "zero_point_energy_eV": 0.069, "harmonic_wavenumbers_cm⁻¹": "26 39 40 42 60 190 236 237 247", "atoms_Å": "Ir 0.000 0.000 0.000; I -0.398 1.913 -1.525; I -0.757 0.929 2.203; I 2.465 0.130 0.220; I -0.288 -1.959 -1.540"}}, {"species": "IrI4⁺", "spin": "singlet", "spins_relaxed": ["singlet", "triplet", "quintet"], "electronic_energies_of_other_low_spins_over_this_one_eV": {"triplet": {"ωB97M-V": 0.5, "PBE0-D3(BJ)": 0.48, "r²SCAN-D4": 0.52, "B2GP-PLYP-D3(BJ)": 0.54}}, "starts_relaxed": {"by the learned potential": 60, "by DFT": 25}, "in_ωB97X-D3(BJ)": {"parts": [{"part": "Ir", "count": 1, "Hirshfeld_charge_e": 0.15}, {"part": "I", "count": 4, "distances_Å": {"Ir–I": 2.445}, "Hirshfeld_charge_e": 0.21}], "angles_degrees": {"I–Ir–I": [109, 110]}, "zero_point_energy_eV": 0.074, "harmonic_wavenumbers_cm⁻¹": "37 38 38 47 48 210 258 258 258", "atoms_Å": "Ir 0.000 0.000 0.000; I -0.581 1.851 -1.488; I -1.126 0.298 2.150; I 2.419 -0.043 0.354; I -0.715 -2.106 -1.015"}}, {"species": "IrI4⁻", "spin": "triplet", "⟨S²⟩_in_ωB97M-V": 2.01, "spins_relaxed": ["singlet", "triplet", "quintet"], "electronic_energies_of_other_low_spins_over_this_one_eV": {"singlet": {"ωB97M-V": 0.17, "PBE0-D3(BJ)": 0.22, "r²SCAN-D4": 0.31, "B2GP-PLYP-D3(BJ)": -0.05}}, "starts_relaxed": {"by the learned potential": 60, "by DFT": 18}, "in_ωB97X-D3(BJ)": {"parts": [{"part": "Ir", "count": 1, "Hirshfeld_charge_e": 0.02, "Hirshfeld_spin": 1.39}, {"part": "I", "count": 4, "distances_Å": {"Ir–I": 2.564}, "Hirshfeld_charge_e": -0.26, "Hirshfeld_spin": 0.15}], "angles_degrees": {"I–Ir–I": [93, 152]}, "zero_point_energy_eV": 0.068, "harmonic_wavenumbers_cm⁻¹": "23 63 70 71 72 173 174 224 224", "atoms_Å": "Ir 0.000 0.000 0.000; I -0.266 1.555 -2.022; I 1.292 -1.747 1.360; I 0.638 1.918 1.577; I -1.663 -1.725 -0.913"}}], "notes_on_the_results": {"doubts": ["The spin–orbit shift, which is only rough for a transition metal's ions, is 0.37 eV for e⁻ + IrI4 → IrI3 + I⁺ + 2 e⁻ (and over 0.3 eV for 1 more threshold).", "The methods disagree on the spin of IrI4⁻: the singlet is lower in B2GP-PLYP-D3(BJ), by up to 0.05 eV. The relaxed IrI4⁻ is taken as the triplet in every method.", "The methods disagree on the spin of IrI3: the triplet is lower in PBE0-D3(BJ) and r²SCAN-D4, by up to 0.19 eV. The relaxed IrI3 is taken as the singlet in every method.", "The methods disagree on the spin of IrI3: the quintet is lower in r²SCAN-D4, by up to 0.07 eV. The relaxed IrI3 is taken as the singlet in every method.", "The doublet of IrI3⁺ lies too close to its quartet to be sure of its spin.", "The quartet of IrI3⁻ lies too close to its doublet to be sure of its spin.", "In ωB97M-V, IrI4⁺ at the neutral's structure is a mixture of spins (⟨S²⟩ is 0.33, against 0.00 for a pure singlet), and no energy is corrected for that."]}, "run_times": ["ωB97X-D3(BJ) relaxations of a neutral species, with its vibrations, and its single points in four functionals and with spin–orbit coupling, and its ions at that structure, its Hartree–Fock orbitals and its dipole in small fields, in PySCF (5 atoms): 3,251 s on 16 vCPUs (AMD EPYC).", "CCSD(T) in a quadruple-zeta basis, in PySCF, 12 runs (4 to 5 atoms): 243 to 6,782 s each on 16 vCPUs (AMD EPYC, Intel Xeon).", "search over the ions' shapes, conformers and spins, with the learned potential OrbMol-v2, 2 runs (4 to 5 atoms): 31 to 40 s each on 4 vCPUs (AMD EPYC).", "ωB97X-D3(BJ) relaxations of a cation, with its vibrations, and its single points in four functionals and with spin–orbit coupling, in PySCF (5 atoms): 2,595 s on 16 vCPUs (AMD EPYC).", "ωB97X-D3(BJ) relaxations of an anion, with its vibrations, and its single points in four functionals and with spin–orbit coupling, in PySCF (5 atoms): 2,085 s on 16 vCPUs (AMD EPYC).", "ωB97X-D3(BJ) relaxations of a neutral species, with its vibrations, and its single points in four functionals and with spin–orbit coupling, and its ions at that structure, its Hartree–Fock orbitals and its dipole in small fields, in PySCF (4 atoms): 1,982 s on 8 vCPUs (Intel Xeon).", "ωB97X-D3(BJ) relaxations of a cation, with its vibrations, and its single points in four functionals and with spin–orbit coupling, in PySCF (4 atoms): 1,500 s on 8 vCPUs (AMD EPYC).", "ωB97X-D3(BJ) relaxations of an anion, with its vibrations, and its single points in four functionals and with spin–orbit coupling, in PySCF (4 atoms): 2,999 s on 8 vCPUs (AMD EPYC).", "ωB97X-D3(BJ) relaxations of a neutral species, with its vibrations, and its single points in four functionals and with spin–orbit coupling, and its ions at that structure, its Hartree–Fock orbitals and its dipole in small fields, in PySCF (1 atoms): 43 s on 4 vCPUs (AMD EPYC).", "CCSD(T) in a quadruple-zeta basis, in PySCF, 3 runs (1 atoms): 11 to 45 s each on 4 vCPUs (AMD EPYC).", "ωB97X-D3(BJ) relaxations of a cation, with its vibrations, and its single points in four functionals and with spin–orbit coupling, in PySCF (1 atoms): 61 s on 4 vCPUs (AMD EPYC).", "ωB97X-D3(BJ) relaxations of an anion, with its vibrations, and its single points in four functionals and with spin–orbit coupling, in PySCF (1 atoms): 39 s on 4 vCPUs (AMD EPYC).", "a repeat of two charges' ωB97M-V single points, for the orbital between them, in PySCF (5 atoms): 327 s on 16 vCPUs (AMD EPYC)."]}